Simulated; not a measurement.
{"formula": "K2MoAs2O9", "space_group": "P2_1/c", "property": "effective masses", "method": {"name": "r²SCAN without spin–orbit coupling or phonons, as the bare bands' conductivity masses, averaged over each edge's carriers at 300 K", "program": "The DFT code and BoltzTraP2 26.3.1"}, "notes": ["A carrier's mass is the harmonic mean over directions.", "The distance to the next band is the least at one k-point, among the states within 0.1 eV of the edge.", "Values are capped at 50 mₑ. A heavier mass is only rough, and the interpolation's noise can make it far too light.", "Coordinates of k are in the reciprocal axes of the conventional cell.", "The remaining notes are on the crystal's structure and ground state.", "In a wide-gap oxide of Ti, V, Nb, Ta, Mo or W, the gap in r²SCAN is typically 0 to 15% below the measured edge of absorption, by our tests."], "caution": "Some of these results are doubtful; see the notes after them.", "values": {"electron_mass_mₑ": 3.8, "electron_masses_by_direction_mₑ": {"at 2° from the normal to the ab plane": 1.4, "at 2° from a": 11, "along b": "over 50"}, "electron_density_of_states_mass_mₑ": 7.7, "effective_density_of_conduction_states_at_300_K_per_cm3": 5.4e+20, "conduction_bottom_at": "zone-boundary point k = (0.5, 0, 0)", "distance_to_the_next_conduction_band_eV": 0.0, "hole_mass_mₑ": 11, "hole_masses_by_direction_mₑ": {"at 14° from the normal to the bc plane": 4.0, "along b": "over 50", "at 14° from c": "over 50"}, "hole_density_of_states_mass_mₑ": 17, "effective_density_of_valence_states_at_300_K_per_cm3": 1.8e+21, "valence_top_at": "Γ", "distance_to_the_next_valence_band_eV": 0.0}, "structure": {"cell": {"a": 7.458, "b": 13.931, "c": 9.537, "beta": 115.95}, "sites": [["K", "4e", 0.0356, 0.0902, 0.355], ["K", "4e", 0.3367, 0.5468, 0.6262], ["Mo", "4e", 0.4287, 0.216, 0.1724], ["As", "4e", 0.1342, 0.1594, 0.8087], ["As", "4e", 0.2809, 0.6659, 0.9649], ["O", "4e", 0.0692, 0.0557, 0.8542], ["O", "4e", 0.0718, 0.727, 0.8228], ["O", "4e", 0.2075, 0.2378, 0.9627], ["O", "4e", 0.2131, 0.5635, 0.0096], ["O", "4e", 0.295, 0.1569, 0.7295], ["O", "4e", 0.3053, 0.1404, 0.2422], ["O", "4e", 0.3504, 0.7457, 0.1165], ["O", "4e", 0.4476, 0.636, 0.3908], ["O", "4e", 0.4424, 0.6614, 0.8863]], "relaxed_in": "r²SCAN", "starting_structure": "a measured one from the Crystallography Open Database"}, "ground_state": {"method": "r²SCAN", "program": "dft", "energy_above_hull_meV_per_atom": 0, "magnetic_order": "none"}, "notes_on_the_results": {"notes": ["Electrons, whose edge lies at the zone-boundary point k = (0.5, 0, 0): 1.45 mₑ at 2° from the normal to the ab plane, 11.3 at 2° from a and 98 along b, with a harmonic mean of 3.82. Their density-of-states mass, with all bands and valleys, is 7.72 mₑ. At the edge's own wavevector, the next band lies 0.02 eV higher. Among the states within 0.1 eV of the edge, that vertical distance falls to zero.", "The valence band comes within 0.02 eV of its top at the zone-boundary point k = (0.5, 0, 0) too.", "Holes, whose edge lies at Γ: 3.97 mₑ at 14° from the normal to the bc plane, 91 along b and 170 at 14° from c, with a harmonic mean of 11.2. Their band comes within 0.02 eV of that edge at the zone-boundary point k = (0.5, 0, 0), where the gap counts as direct. Their density-of-states mass, with all bands and valleys, is 17.3 mₑ. At the edge's own wavevector, the next band lies 0.01 eV lower. Among the states within 0.1 eV of the edge, that vertical distance falls to zero."], "on_the_method": {"known_error": "We have no test on bands as narrow as its electrons' and holes', whose masses depend strongly on the functional, and whose real carriers often hop as small polarons."}}, "run_times": {"this_property": ["r²SCAN single point with band energies, 6 runs (56 atoms, 12 k-points): from 16 s (bands at 1 k-point) to 3.8 min (bands at 320 k-points) on 16 vCPUs, summing to 9.6 min.", "BoltzTraP2, band interpolation and Boltzmann transport (56 atoms, 22 bands, 420 irreducible k-points): 5 s on 4 vCPUs (AMD EPYC).", "Together these used 2.6 vCPU-hours."]}}